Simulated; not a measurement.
{"formula": "AuRhTe2", "space_group": "R-3m", "property": "relaxed structure and formation energy", "method": {"name": "r²SCAN+rVV10", "program": "our DFT code"}, "notes": ["A learned potential took the relaxation's first steps, and DFT finished it. No distortion of lower symmetry was looked for, except any that an order of spins or orbitals brings, so the crystal may be unstable against one.", "The values with spin–orbit coupling rest on a further run, with no atom moved. All the others leave it out. In our tests on six compounds, our DFT code and VASP differed by 0.01 eV per atom on average in the coupling's effect on the formation energy.", "The hull is built from a list of measured and predicted phases of these elements, in the same method. Most of those were relaxed by a learned potential and then loosely by DFT, which in a few left the potential's cell as it was.", "In our tests the cohesive energies of 22 transition metals missed by 0.4 eV per atom on average, and a compound carries its elements' errors in proportion.", "The states at the Fermi level are averaged over about 0.1 eV.", "The formation energy is relative to fcc Au, fcc Rh and trigonal Te.", "Our list of phases has no other structure of this formula, so none was compared."], "structure": {"cell": {"a": 3.962, "c": 23.414}, "sites": [["Au", "3a", 0, 0, 0], ["Rh", "3b", 0, 0, 0.5], ["Te", "6c", 0, 0, 0.11]], "relaxed_in": "r²SCAN+rVV10", "before_relaxation": {"source": "a calculated one from the Alexandria database", "space_group": "R-3m", "cell": {"a": 4.035, "c": 23.526}, "sites": [["Au", "3a", 0, 0, 0], ["Rh", "3b", 0, 0, 0.5], ["Te", "6c", 0, 0, 0.111]]}}, "values": {"formation_energy_eV_per_atom": -0.223, "energy_above_hull_meV_per_atom": 136, "cohesive_energy_eV_per_atom": 3.88, "band_gap_eV": 0.0, "states_at_fermi_level_per_eV_per_atom": 0.15, "unenhanced_sommerfeld_coefficient_mJ_per_K2_per_mol_of_atoms": 0.36, "density_g_per_cm3": 8.69, "volume_Å3_per_atom": 26.53, "magnetic_order": "none", "formation_energy_with_spin_orbit_eV_per_atom": -0.202, "band_gap_with_spin_orbit_eV": 0.0, "states_at_fermi_level_with_spin_orbit_per_eV_per_atom": 0.19, "dimensions_of_bonding": 3, "is_polar": false, "nearest_neighbours_Å": {"Au–Te": 2.58, "Rh–Te": 2.64}, "neighbours": {"Au": "2 Te at 2.58 Å (180° apart)", "Rh": "6 Te at 2.64 Å [RhTe₆ octahedron, angles 83 to 97°]", "Te": "1 Au at 2.58 Å and 3 Rh at 2.64 Å"}, "shortest_distances_of_other_pairs_Å": {"Au–Au": 3.96, "Rh–Rh": 3.96}, "lowest_mixture_of_other_formulas": [{"formula": "RhTe2", "space_group": "C2/m", "share_of_atoms": 0.75, "formation_energy_eV_per_atom": -0.479, "structure_is_by_analogy": true}, {"formula": "Au", "share_of_atoms": 0.25}], "energy_above_that_mixture_meV_per_atom": 136}, "notes_on_the_results": {"notes": ["Through its 6 Te, Rh shares edges with 6 Rh. That count leaves out Au.", "The RhTe₂ in the mixture lies 24 meV per atom below a measured form, which is in space group Pa-3 (COD 4124648).", "No lower state came from starting with parallel spins.", "It has no gap, as the valence and conduction bands overlap, by at least 0.29 eV.", "With spin–orbit coupling it has no gap, as the valence and conduction bands overlap by at least 0.64 eV. Without it there is none, as they overlap by at least 0.29 eV. The two overlaps come from different k-points, so a change in them needn't all be the coupling's."], "on_the_method": {"known_error": "On compounds with a large volume per atom in our tests, it missed measured formation enthalpies by 0.06 eV per atom and volumes by 1.7% on average. Its competing phases and elements may have used any of our builds. Put on one zero, their energies agreed within 0.13 meV per atom in nine of ten, but about one magnetic run in fifty ended in another state."}}, "run_times": {"relaxation_and_ground_state": ["The learned potential PET-MAD, first guess at the structure, which DFT may not use (4 atoms): 7 s on 4 vCPUs (AMD EPYC).", "Our DFT code, r²SCAN+rVV10 single point, 4 runs (4 atoms): from 7 s (100 k-points, spin-polarised) to 11 s (392 k-points, spin-polarised, light settings) on 4 vCPUs (AMD EPYC), summing to 35 s.", "Our DFT code, r²SCAN+rVV10 relaxation (4 atoms, 432 k-points, 5 steps): 12 s on 4 vCPUs (AMD EPYC).", "Our DFT code, r²SCAN+rVV10 relaxation (4 atoms, 2,646 k-points, 4 steps): 14 s on 16 vCPUs (AMD EPYC).", "Our DFT code, r²SCAN+rVV10 single point with band energies, 3 runs (4 atoms, 400 k-points): from 6 s (bands at 11 k-points) to 15 s (bands at 276 k-points) on 4 vCPUs (AMD EPYC), summing to 28 s.", "Our DFT code, r²SCAN+rVV10 single point with band energies (4 atoms, 400 k-points, bands at 838 k-points): 8 s on 16 vCPUs (AMD EPYC).", "Our DFT code, r²SCAN+rVV10 single point with density of states (4 atoms, 1,350 k-points): 13 s on 4 vCPUs (AMD EPYC).", "Our DFT code, r²SCAN+rVV10+SOC single point with density of states (4 atoms, 1,350 k-points): 16 s on 16 vCPUs (AMD EPYC).", "Our DFT code, r²SCAN+rVV10+SOC single point with band energies (4 atoms, 1,350 k-points, bands at 11 k-points): 13 s on 16 vCPUs (Intel Xeon).", "Together these used 20 vCPU-minutes."]}}